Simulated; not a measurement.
{"formula": "Mg2SiO4", "space_group": "Pnma", "property": "point defect", "of": {"defect": "interstitial Mg"}, "method": {"name": "HSE06 supercell at one k-point, with the atoms held where r²SCAN left them after a search in PBEsol, and corrected for its size", "program": "VASP 6.6.1, with our DFT code for the band gap and the permittivities, and pydefect 0.10.1 for the correction", "known_error": "This sort of defect wasn't checked systematically, but donors' levels deeper than 0.1 eV were 0.3 eV from measured ones on average, and anion vacancies' 0.5 eV."}, "notes": ["Charges from +2 to 0 were calculated, in a supercell of 112 atoms whose images lie 11.2 Å apart. There, at one mean-value k-point, away from Γ, VASP relaxed six defect structures with PBEsol, and then, with r²SCAN, the best at each charge that the defect held. A relaxation stops, often at its first step in the second functional, once it is predicted to gain under 4 meV more in the first or 8 meV in the second, and that gain is counted. One that runs out of steps may have up to 50 meV left. The size correction (after Kumagai and Oba) uses a static permittivity of 6.7 to 7.2 by axis.", "Only its likeliest places were calculated, so a lower one may have been missed. Only the nearest neighbours are listed, so longer bonds may be left out.", "The remaining notes are on the crystal's structure and ground state.", "The gap in r²SCAN is typically 20 to 30% too narrow, by our tests."], "caution": "Some of these results are doubtful; see the notes after them.", "values": {"host_band_gap_eV": 6.7, "stable_charges": [2, 1, 0], "further_charges_may_be_stable": true, "transition_levels": [{"charges": "+2/+1", "above_valence_band_eV": 5.73, "below_conduction_band_eV": 0.96}, {"charges": "+1/0", "above_valence_band_eV": 6.37, "below_conduction_band_eV": 0.32}]}, "structure": {"cell": {"a": 10.184, "b": 5.974, "c": 4.752}, "sites": [["Mg", "4a", 0, 0, 0], ["Mg", "4c", 0.2232, 0.25, 0.4913], ["Si", "4c", 0.4062, 0.25, 0.9259], ["O", "4c", 0.0535, 0.25, 0.7221], ["O", "4c", 0.4085, 0.25, 0.2659], ["O", "8d", 0.163, 0.5326, 0.2764]], "relaxed_in": "r²SCAN", "starting_structure": "a measured one from the Crystallography Open Database"}, "ground_state": {"method": "r²SCAN", "program": "our DFT code", "energy_above_hull_meV_per_atom": 0, "magnetic_order": "none"}, "notes_on_the_results": {"notes": ["VASP then ran HSE06 on three of the defect's structures and on the perfect cell, with the atoms held. Those are the states that were stable in r²SCAN or might become so, and the hybrid hasn't tested any other charge. The valence-band top is the perfect cell's highest level, moved by r²SCAN's step from its k-point to the true top, and the gap of 6.7 eV is HSE06's by our DFT code.", "As the Fermi level rises through the gap, the defect's charge goes from +2 to +1, then 0. (+2/+1) lies 5.73 eV above the valence-band top and 0.96 eV below the conduction-band bottom. (+1/0) lies 6.37 eV above the valence-band top and 0.32 eV below the conduction-band bottom. No negative state was found to be stable in the gap.", "Counting from the valence-band top, the study from r²SCAN's energies, in the same gap, has (+2/+1) at 5.74 eV; (+1/0) at 6.40 eV.", "At a charge of +2, it has 4 O at 1.87 to 1.97 Å, and one Mg atom has moved 1.5 Å away from it. At a charge of +1, with one unpaired electron and 48% of the atoms' spin on two Mg and two O, it has 4 O at 1.92 to 2.04 Å, and one Mg atom has moved 1.4 Å away from it. At a charge of 0, it has 4 O at 1.94 to 2.07 Å, and one Mg atom has moved 1.4 Å away from it.", "No run was made at a negative charge, since the search stops where PBEsol shows no level of the defect's own for more electrons, so such a state isn't ruled out.", "HSE06 often makes so wide a gap too narrow, by a few tenths of an eV or, in the widest, by over 2 eV, so levels may lie further from one edge or both than is given, and one just inside the true gap may be missed.", "The remaining notes are on the crystal's structure and ground state.", "Only estimates put some other structures of this formula higher, so one may still be lower. They rest partly on a stored DFT result in ABINIT's r²SCAN, shifted by a fit to the scale of our DFT code's r²SCAN, and partly on structures that a learned potential relaxed, and DFT didn't."]}, "run_times": {"this_property": ["Our DFT code, r²SCAN single point (28 atoms, 36 k-points): 11 s on 4 vCPUs (AMD EPYC).", "Our DFT code, HSE06 single point (28 atoms, 16 k-points): 35 s on 16 vCPUs (AMD EPYC).", "Our DFT code, r²SCAN single point with band energies (28 atoms, 90 k-points, bands at 4 k-points): 19 s on 4 vCPUs (AMD EPYC).", "Our DFT code, r²SCAN DFPT Γ-point phonons, permittivity and Born charges with their ground state (28 atoms, 36 k-points, further k-points of its own for the field's response): 73 s on 16 vCPUs (Intel Xeon).", "pydefect, finite-size charge corrections, 8 runs: 2 to 3 s each on 4 vCPUs (AMD EPYC), summing to 18 s.", "Its runs, timed or not, include those on the perfect crystal, and the semilocal search for the defect's structures."]}}